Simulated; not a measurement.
{"material": "amorphous Sm₀.₉Si₀.₁O₁.₅₅ on 4H-SiC", "family": "amorphous insulators on GaN and silicon carbide", "design": {"channel": "4H-SiC", "host": "Sm", "guest": "Si", "share": 0.1, "nitrogen": 0}, "what": "one periodic stack of amorphous Sm₀.₉Si₀.₁O₁.₅₅ and 4H-SiC(0001), with two interfaces", "formula": "Sm32C120H24O68Si124", "method": "Quenched from the melt with the learned potential PET-MAD, and partly relaxed in r²SCAN (our DFT code) with the channel's inner planes held. The barriers use this stack's line-up, HSE06 edges for the channel, and dielectric-dependent PBE0 edges for the vibrating glass. The channel is two mirrored halves, whose backs are capped with hydrogen and face each other across a gap.", "check_against_measurements": {"summary": "Barriers for holes were compared with 18 photoemission values from three groups, mostly of simple oxides on GaN. A change of insulator within one group's values was 0.63 eV off, against 1.03 eV for predicting no change, but among the metal oxides alone it was hardly better than predicting no change. Barriers for electrons failed the same check (1.6 eV off, no better than no change), and oxynitrides, the interface's own dipole and the other properties are unchecked.", "properties": {"barrier for holes": {"bar": "missed, with an error in a change of 0.63 eV, where 0.5 was allowed and predicting no change gives 1.03", "least_change_taken_as_resolved": "0.65 eV"}}, "failed": {"barrier for electrons": "an error in a change of 1.63 eV, against a bar of 0.50 and 1.60 for predicting no change"}}, "caveats": ["The learned potential treated Sm as Y. DFT has Sm with its 4f shell in the core, so the edges leave out any 4f levels.", "The hybrid's gaps of these glasses can miss those of real films by about 2 eV either way. Silica's is 9.9 eV against a measured 8.9 (Afanas'ev and Stesmans, 2000), and MgO's barriers on GaN are 2.3 eV for holes and 0.1 for electrons, against a measured 1.2 and 2.8 (Supardan and colleagues, 2019)."], "caution": "Some of these results are doubtful; see the notes after them.", "quench_ps": 13.8, "barriers_ev": {"electrons": -0.119, "holes": 2.477}, "r2scan_gap_at_one_k_point_ev": 2.136, "largest_force_left_ev_angstrom": 0.86, "structure_from_learned_potential": {"lattice_angstrom": [[9.228, 5.328, 0.0], [-9.228, 5.328, 0.0], [0.0, 0.0, 45.314]], "sites_fractional": [["Si", 0.0044, 0.5086, 0.6051], ["Si", 0.1705, 0.8372, 0.6044], ["Si", 0.0014, 0.0022, 0.606], ["Si", 0.1701, 0.3329, 0.6064], ["Si", 0.3334, 0.6672, 0.6047], ["Si", 0.3362, 0.1687, 0.6035], ["Si", 0.5001, 0.5043, 0.6049], ["Si", 0.6659, 0.8345, 0.6054], ["Si", 0.5016, 0.0002, 0.6041], ["Si", 0.6741, 0.344, 0.6044], ["Si", 0.8315, 0.6701, 0.6046], ["Si", 0.8357, 0.1676, 0.6077], ["C", 0.1701, 0.6708, 0.5906], ["C", 0.3364, 0.0021, 0.5902], ["C", 0.1675, 0.1673, 0.5912], ["C", 0.3325, 0.5004, 0.5912], ["C", 0.5, 0.8336, 0.5909], ["C", 0.5034, 0.338, 0.5911], ["C", 0.6661, 0.669, 0.5906], ["C", 0.8348, 0.0025, 0.592], ["C", 0.6703, 0.1709, 0.5924], ["C", 0.8378, 0.5067, 0.5904], ["C", 0.0015, 0.836, 0.5916], ["C", 0.0021, 0.3359, 0.5931], ["Si", 0.1672, 0.6672, 0.5491], ["Si", 0.3337, 0.0001, 0.5489], ["Si", 0.1663, 0.1667, 0.5494], ["Si", 0.3328, 0.4998, 0.5494], ["Si", 0.4998, 0.8331, 0.5492], ["Si", 0.5007, 0.3344, 0.5492], ["Si", 0.6664, 0.6671, 0.5492], ["Si", 0.8337, 0.0008, 0.5499], ["Si", 0.6677, 0.1675, 0.5498], ["Si", 0.8341, 0.5012, 0.549], ["Si", 0.0001, 0.8339, 0.5495], ["Si", 0.0002, 0.3334, 0.5502], ["C", 0.1667, 0.5, 0.5354], ["C", 0.3333, 0.8333, 0.5354], ["C", 0.1667, 1.0, 0.5354], ["C", 0.3333, 0.3333, 0.5354], ["C", 0.5, 0.6667, 0.5354], ["C", 0.5, 0.1667, 0.5354], ["C", 0.6667, 0.5, 0.5354], ["C", 0.8333, 0.8333, 0.5354], ["C", 0.6667, 1.0, 0.5354], ["C", 0.8333, 0.3333, 0.5354], ["C", 0.0, 0.6667, 0.5354], ["C", 0.0, 0.1667, 0.5354], ["Si", 0.1667, 0.5, 0.4936], ["Si", 0.3333, 0.8333, 0.4936], ["Si", 0.1667, 1.0, 0.4936], ["Si", 0.3333, 0.3333, 0.4936], ["Si", 0.5, 0.6667, 0.4936], ["Si", 0.5, 0.1667, 0.4936], ["Si", 0.6667, 0.5, 0.4936], ["Si", 0.8333, 0.8333, 0.4936], ["Si", 0.6667, 1.0, 0.4936], ["Si", 0.8333, 0.3333, 0.4936], ["Si", 0.0, 0.6667, 0.4936], ["Si", 0.0, 0.1667, 0.4936], ["C", 0.1667, 0.6667, 0.4797], ["C", 0.3333, 0.0, 0.4797], ["C", 0.1667, 0.1667, 0.4797], ["C", 0.3333, 0.5, 0.4797], ["C", 0.5, 0.8333, 0.4797], ["C", 0.5, 0.3333, 0.4797], ["C", 0.6667, 0.6667, 0.4797], ["C", 0.8333, 0.0, 0.4797], ["C", 0.6667, 0.1667, 0.4797], ["C", 0.8333, 0.5, 0.4797], ["C", 0.0, 0.8333, 0.4797], ["C", 0.0, 0.3333, 0.4797], ["Si", 0.1667, 0.6667, 0.4381], ["Si", 0.3333, 0.0, 0.4381], ["Si", 0.1667, 0.1667, 0.4381], ["Si", 0.3333, 0.5, 0.4381], ["Si", 0.5, 0.8333, 0.4381], ["Si", 0.5, 0.3333, 0.4381], ["Si", 0.6667, 0.6667, 0.4381], ["Si", 0.8333, 0.0, 0.4381], ["Si", 0.6667, 0.1667, 0.4381], ["Si", 0.8333, 0.5, 0.4381], ["Si", 0.0, 0.8333, 0.4381], ["Si", 0.0, 0.3333, 0.4381], ["C", 1.0, 0.5, 0.4243], ["C", 0.1667, 0.8333, 0.4243], ["C", 0.0, 0.0, 0.4243], ["C", 0.1667, 0.3333, 0.4243], ["C", 0.3333, 0.6667, 0.4243], ["C", 0.3333, 0.1667, 0.4243], ["C", 0.5, 0.5, 0.4243], ["C", 0.6667, 0.8333, 0.4243], ["C", 0.5, 1.0, 0.4243], ["C", 0.6667, 0.3333, 0.4243], ["C", 0.8333, 0.6667, 0.4243], ["C", 0.8333, 0.1667, 0.4243], ["Si", 1.0, 0.5, 0.3825], ["Si", 0.1667, 0.8333, 0.3825], ["Si", 0.0, 0.0, 0.3825], ["Si", 0.1667, 0.3333, 0.3825], ["Si", 0.3333, 0.6667, 0.3825], ["Si", 0.3333, 0.1667, 0.3825], ["Si", 0.5, 0.5, 0.3825], ["Si", 0.6667, 0.8333, 0.3825], ["Si", 0.5, 1.0, 0.3825], ["Si", 0.6667, 0.3333, 0.3825], ["Si", 0.8333, 0.6667, 0.3825], ["Si", 0.8333, 0.1667, 0.3825], ["C", 0.1667, 0.6667, 0.3686], ["C", 0.3333, 0.0, 0.3686], ["C", 0.1667, 0.1667, 0.3686], ["C", 0.3333, 0.5, 0.3686], ["C", 0.5, 0.8333, 0.3686], ["C", 0.5, 0.3333, 0.3686], ["C", 0.6667, 0.6667, 0.3686], ["C", 0.8333, 0.0, 0.3686], ["C", 0.6667, 0.1667, 0.3686], ["C", 0.8333, 0.5, 0.3686], ["C", 0.0, 0.8333, 0.3686], ["C", 0.0, 0.3333, 0.3686], ["H", 0.1667, 0.6667, 0.345], ["H", 0.3333, 0.0, 0.345], ["H", 0.1667, 0.1667, 0.345], ["H", 0.3333, 0.5, 0.345], ["H", 0.5, 0.8333, 0.345], ["H", 0.5, 0.3333, 0.345], ["H", 0.6667, 0.6667, 0.345], ["H", 0.8333, 0.0, 0.345], ["H", 0.6667, 0.1667, 0.345], ["H", 0.8333, 0.5, 0.345], ["H", 0.0, 0.8333, 0.345], ["H", 0.0, 0.3333, 0.345], ["Si", 0.002, 0.5044, 0.998], ["Si", 0.1668, 0.8387, 0.0026], ["Si", 0.0039, 0.0026, 0.0004], ["Si", 0.1636, 0.3353, 0.9982], ["Si", 0.3349, 0.6753, 0.999], ["Si", 0.3358, 0.1716, 0.0018], ["Si", 0.5018, 0.5022, 0.9986], ["Si", 0.6691, 0.8314, 0.9997], ["Si", 0.499, 0.0047, 0.0004], ["Si", 0.6734, 0.3355, 0.9989], ["Si", 0.8369, 0.6683, 0.0001], ["Si", 0.8287, 0.16, 0.0004], ["C", 0.1675, 0.6704, 0.0134], ["C", 0.334, 0.0041, 0.0152], ["C", 0.1682, 0.1714, 0.014], ["C", 0.3334, 0.5038, 0.0121], ["C", 0.5027, 0.8374, 0.0133], ["C", 0.5043, 0.3366, 0.0128], ["C", 0.667, 0.6655, 0.0139], ["C", 0.8357, 0.9983, 0.0138], ["C", 0.6668, 0.1675, 0.0143], ["C", 0.8364, 0.5015, 0.0137], ["C", 0.0007, 0.8365, 0.015], ["C", 0.9971, 0.3333, 0.0127], ["Si", 0.1665, 0.6667, 0.0554], ["Si", 0.3337, 0.0008, 0.0563], ["Si", 0.1667, 0.1678, 0.0556], ["Si", 0.3334, 0.5009, 0.0546], ["Si", 0.5005, 0.8338, 0.0552], ["Si", 0.5012, 0.3343, 0.0552], ["Si", 0.6663, 0.6661, 0.0553], ["Si", 0.8339, 0.9995, 0.0556], ["Si", 0.6669, 0.1671, 0.0556], ["Si", 0.8339, 0.4998, 0.0552], ["Si", 0.9997, 0.8338, 0.0561], ["Si", 0.9993, 0.3335, 0.0548], ["C", 0.1667, 0.5, 0.0693], ["C", 0.3333, 0.8333, 0.0693], ["C", 0.1667, 1.0, 0.0693], ["C", 0.3333, 0.3333, 0.0693], ["C", 0.5, 0.6667, 0.0693], ["C", 0.5, 0.1667, 0.0693], ["C", 0.6667, 0.5, 0.0693], ["C", 0.8333, 0.8333, 0.0693], ["C", 0.6667, 1.0, 0.0693], ["C", 0.8333, 0.3333, 0.0693], ["C", 0.0, 0.6667, 0.0693], ["C", 0.0, 0.1667, 0.0693], ["Si", 0.1667, 0.5, 0.1111], ["Si", 0.3333, 0.8333, 0.1111], ["Si", 0.1667, 1.0, 0.1111], ["Si", 0.3333, 0.3333, 0.1111], ["Si", 0.5, 0.6667, 0.1111], ["Si", 0.5, 0.1667, 0.1111], ["Si", 0.6667, 0.5, 0.1111], ["Si", 0.8333, 0.8333, 0.1111], ["Si", 0.6667, 1.0, 0.1111], ["Si", 0.8333, 0.3333, 0.1111], ["Si", 0.0, 0.6667, 0.1111], ["Si", 0.0, 0.1667, 0.1111], ["C", 0.1667, 0.6667, 0.125], ["C", 0.3333, 0.0, 0.125], ["C", 0.1667, 0.1667, 0.125], ["C", 0.3333, 0.5, 0.125], ["C", 0.5, 0.8333, 0.125], ["C", 0.5, 0.3333, 0.125], ["C", 0.6667, 0.6667, 0.125], ["C", 0.8333, 0.0, 0.125], ["C", 0.6667, 0.1667, 0.125], ["C", 0.8333, 0.5, 0.125], ["C", 0.0, 0.8333, 0.125], ["C", 0.0, 0.3333, 0.125], ["Si", 0.1667, 0.6667, 0.1667], ["Si", 0.3333, 0.0, 0.1667], ["Si", 0.1667, 0.1667, 0.1667], ["Si", 0.3333, 0.5, 0.1667], ["Si", 0.5, 0.8333, 0.1667], ["Si", 0.5, 0.3333, 0.1667], ["Si", 0.6667, 0.6667, 0.1667], ["Si", 0.8333, 0.0, 0.1667], ["Si", 0.6667, 0.1667, 0.1667], ["Si", 0.8333, 0.5, 0.1667], ["Si", 0.0, 0.8333, 0.1667], ["Si", 0.0, 0.3333, 0.1667], ["C", 1.0, 0.5, 0.1805], ["C", 0.1667, 0.8333, 0.1805], ["C", 0.0, 0.0, 0.1805], ["C", 0.1667, 0.3333, 0.1805], ["C", 0.3333, 0.6667, 0.1805], ["C", 0.3333, 0.1667, 0.1805], ["C", 0.5, 0.5, 0.1805], ["C", 0.6667, 0.8333, 0.1805], ["C", 0.5, 1.0, 0.1805], ["C", 0.6667, 0.3333, 0.1805], ["C", 0.8333, 0.6667, 0.1805], ["C", 0.8333, 0.1667, 0.1805], ["Si", 1.0, 0.5, 0.2223], ["Si", 0.1667, 0.8333, 0.2223], ["Si", 0.0, 0.0, 0.2223], ["Si", 0.1667, 0.3333, 0.2223], ["Si", 0.3333, 0.6667, 0.2223], ["Si", 0.3333, 0.1667, 0.2223], ["Si", 0.5, 0.5, 0.2223], ["Si", 0.6667, 0.8333, 0.2223], ["Si", 0.5, 1.0, 0.2223], ["Si", 0.6667, 0.3333, 0.2223], ["Si", 0.8333, 0.6667, 0.2223], ["Si", 0.8333, 0.1667, 0.2223], ["C", 0.1667, 0.6667, 0.2362], ["C", 0.3333, 0.0, 0.2362], ["C", 0.1667, 0.1667, 0.2362], ["C", 0.3333, 0.5, 0.2362], ["C", 0.5, 0.8333, 0.2362], ["C", 0.5, 0.3333, 0.2362], ["C", 0.6667, 0.6667, 0.2362], ["C", 0.8333, 0.0, 0.2362], ["C", 0.6667, 0.1667, 0.2362], ["C", 0.8333, 0.5, 0.2362], ["C", 0.0, 0.8333, 0.2362], ["C", 0.0, 0.3333, 0.2362], ["H", 0.1667, 0.6667, 0.2598], ["H", 0.3333, 0.0, 0.2598], ["H", 0.1667, 0.1667, 0.2598], ["H", 0.3333, 0.5, 0.2598], ["H", 0.5, 0.8333, 0.2598], ["H", 0.5, 0.3333, 0.2598], ["H", 0.6667, 0.6667, 0.2598], ["H", 0.8333, 0.0, 0.2598], ["H", 0.6667, 0.1667, 0.2598], ["H", 0.8333, 0.5, 0.2598], ["H", 0.0, 0.8333, 0.2598], ["H", 0.0, 0.3333, 0.2598], ["Sm", 0.6298, 0.8792, 0.8146], ["O", 0.2023, 0.1767, 0.7315], ["O", 0.0665, 0.9348, 0.8622], ["Sm", 0.29, 0.0902, 0.8486], ["Sm", 0.3376, 0.8306, 0.6721], ["Sm", 0.5282, 0.1811, 0.6648], ["Sm", 0.3241, 0.5173, 0.9368], ["O", 0.1777, 0.839, 0.6407], ["O", 0.6714, 0.1685, 0.9126], ["O", 0.3471, 0.0384, 0.6925], ["O", 0.8658, 0.827, 0.8989], ["O", 0.3516, 0.484, 0.7662], ["O", 0.4227, 0.7986, 0.7779], ["O", 0.214, 0.0018, 0.9177], ["O", 0.8376, 0.1659, 0.6447], ["O", 0.6148, 0.3908, 0.7498], ["Sm", 0.9209, 0.3641, 0.6728], ["Sm", 0.9283, 0.0504, 0.8738], ["O", 0.0103, 0.5101, 0.962], ["O", 0.3304, 0.6898, 0.9624], ["O", 0.66, 0.5216, 0.8142], ["Sm", 0.6, 0.9471, 0.9353], ["O", 0.8482, 0.6759, 0.9651], ["Sm", 0.6712, 0.4501, 0.8594], ["O", 0.6838, 0.3299, 0.963], ["Si", 0.0417, 0.116, 0.8105], ["Sm", 0.3285, 0.5072, 0.6723], ["O", 0.734, 0.0045, 0.7208], ["Sm", 0.193, 0.1397, 0.675], ["O", 0.0083, 0.5274, 0.6409], ["Sm", 0.8496, 0.4906, 0.7411], ["O", 0.078, 0.4659, 0.8274], ["O", 0.6741, 0.9382, 0.8665], ["O", 0.0568, 0.2388, 0.7872], ["Sm", 0.2748, 0.578, 0.8], ["O", 0.6772, 0.7182, 0.7001], ["Sm", 0.245, 0.7424, 0.7415], ["O", 0.7073, 0.7931, 0.7801], ["O", 0.2245, 0.5843, 0.8997], ["Sm", 0.4178, 0.185, 0.7301], ["O", 0.8425, 0.2658, 0.7516], ["O", 0.8617, 0.6754, 0.8508], ["Si", 0.9607, 0.7801, 0.8777], ["O", 0.0297, 0.687, 0.8925], ["Sm", 0.1369, 0.3442, 0.7436], ["Sm", 0.4366, 0.0173, 0.791], ["Sm", 0.6533, 0.5297, 0.6749], ["O", 0.556, 0.0831, 0.7466], ["O", 0.1468, 0.7337, 0.7008], ["Sm", 0.5252, 0.2458, 0.9264], ["O", 0.0033, 0.0027, 0.6427], ["O", 0.4872, 0.0093, 0.9646], ["O", 0.4972, 0.9952, 0.6406], ["O", 0.1131, 0.3807, 0.6971], ["Sm", 0.7034, 0.6641, 0.9321], ["O", 0.9667, 0.2595, 0.8939], ["O", 0.6718, 0.8265, 0.9639], ["O", 0.5225, 0.6876, 0.9129], ["O", 0.6614, 0.8354, 0.641], ["Sm", 0.0225, 0.4687, 0.8713], ["O", 0.1037, 0.5314, 0.7611], ["Sm", 0.851, 0.7306, 0.8023], ["O", 0.7921, 0.3376, 0.8507], ["Sm", 0.4385, 0.7402, 0.876], ["Sm", 0.49, 0.4053, 0.7855], ["O", 0.6867, 0.3647, 0.6409], ["O", 0.1712, 0.866, 0.9661], ["O", 0.8792, 0.0624, 0.825], ["Sm", 0.6075, 0.1071, 0.8641], ["Si", 0.7101, 0.1408, 0.7305], ["O", 0.4506, 0.6696, 0.8315], ["O", 0.3289, 0.6629, 0.6415], ["O", 0.2641, 0.9542, 0.755], ["Sm", 0.807, 0.9404, 0.6749], ["Sm", 0.0638, 0.9434, 0.7455], ["O", 0.8491, 0.5287, 0.6949], ["O", 0.0332, 0.0103, 0.9637], ["O", 0.4958, 0.5118, 0.641], ["O", 0.0345, 0.9761, 0.7946], ["O", 0.4845, 0.2263, 0.8739], ["Sm", 0.2128, 0.7717, 0.9249], ["O", 0.1583, 0.3373, 0.9623], ["O", 0.8198, 0.6708, 0.6407], ["O", 0.8094, 0.133, 0.9645], ["Sm", 0.8774, 0.277, 0.8052], ["O", 0.3904, 0.1904, 0.804], ["O", 0.7075, 0.2248, 0.7002], ["Sm", 0.8807, 0.31, 0.9366], ["O", 0.3409, 0.1646, 0.6394], ["O", 0.3239, 0.159, 0.9646], ["Si", 0.1778, 0.0138, 0.951], ["O", 0.0012, 0.9337, 0.6976], ["O", 0.6547, 0.4666, 0.9072], ["Sm", 0.5863, 0.771, 0.7374], ["O", 0.1825, 0.3273, 0.6429], ["O", 0.6561, 0.0987, 0.8102], ["O", 0.4209, 0.8975, 0.9036], ["O", 0.3947, 0.9578, 0.839], ["O", 0.4995, 0.4998, 0.9622], ["O", 0.4417, 0.3365, 0.6906], ["Sm", 0.9991, 0.7489, 0.6722], ["O", 0.3935, 0.7135, 0.7086], ["O", 0.9399, 0.7032, 0.7617], ["O", 0.1441, 0.185, 0.8392]]}, "structure_after_r2scan": {"lattice_angstrom": [[9.228, 5.328, 0.0], [-9.228, 5.328, 0.0], [0.0, 0.0, 45.314]], "sites_fractional": [["Si", 0.0027, 0.5066, 0.6045], ["Si", 0.167, 0.8349, 0.6035], ["Si", 0.9975, 0.9991, 0.6055], ["Si", 0.1675, 0.3334, 0.605], ["Si", 0.3321, 0.667, 0.6039], ["Si", 0.3306, 0.167, 0.6035], ["Si", 0.498, 0.5021, 0.604], ["Si", 0.6638, 0.832, 0.6048], ["Si", 0.4987, 0.9984, 0.6041], ["Si", 0.6719, 0.3408, 0.6045], ["Si", 0.828, 0.6656, 0.6038], ["Si", 0.8333, 0.1665, 0.6068], ["C", 0.1681, 0.6694, 0.5901], ["C", 0.3337, 0.0013, 0.5903], ["C", 0.1637, 0.1657, 0.5908], ["C", 0.3313, 0.5002, 0.5904], ["C", 0.4989, 0.8334, 0.5906], ["C", 0.5008, 0.335, 0.5912], ["C", 0.6643, 0.6672, 0.5901], ["C", 0.8321, 0.0008, 0.5917], ["C", 0.6673, 0.1685, 0.5922], ["C", 0.8352, 0.5032, 0.5901], ["C", 0.998, 0.8333, 0.5912], ["C", 0.9994, 0.3345, 0.5923], ["Si", 0.1669, 0.667, 0.5489], ["Si", 0.3335, 0.0, 0.549], ["Si", 0.1656, 0.1662, 0.5493], ["Si", 0.3327, 0.4999, 0.5491], ["Si", 0.4997, 0.8331, 0.5491], ["Si", 0.5004, 0.3337, 0.5494], ["Si", 0.6661, 0.6668, 0.549], ["Si", 0.8333, 0.0004, 0.5497], ["Si", 0.667, 0.167, 0.5498], ["Si", 0.8336, 0.5005, 0.549], ["Si", 0.9995, 0.8334, 0.5493], ["Si", 0.9996, 0.3332, 0.5499], ["C", 0.1667, 0.5, 0.5354], ["C", 0.3333, 0.8333, 0.5354], ["C", 0.1667, 1.0, 0.5354], ["C", 0.3333, 0.3333, 0.5354], ["C", 0.5, 0.6667, 0.5354], ["C", 0.5, 0.1667, 0.5354], ["C", 0.6667, 0.5, 0.5354], ["C", 0.8333, 0.8333, 0.5354], ["C", 0.6667, 1.0, 0.5354], ["C", 0.8333, 0.3333, 0.5354], ["C", 0.0, 0.6667, 0.5354], ["C", 0.0, 0.1667, 0.5354], ["Si", 0.1667, 0.5, 0.4936], ["Si", 0.3333, 0.8333, 0.4936], ["Si", 0.1667, 1.0, 0.4936], ["Si", 0.3333, 0.3333, 0.4936], ["Si", 0.5, 0.6667, 0.4936], ["Si", 0.5, 0.1667, 0.4936], ["Si", 0.6667, 0.5, 0.4936], ["Si", 0.8333, 0.8333, 0.4936], ["Si", 0.6667, 1.0, 0.4936], ["Si", 0.8333, 0.3333, 0.4936], ["Si", 0.0, 0.6667, 0.4936], ["Si", 0.0, 0.1667, 0.4936], ["C", 0.1667, 0.6667, 0.4797], ["C", 0.3333, 0.0, 0.4797], ["C", 0.1667, 0.1667, 0.4797], ["C", 0.3333, 0.5, 0.4797], ["C", 0.5, 0.8333, 0.4797], ["C", 0.5, 0.3333, 0.4797], ["C", 0.6667, 0.6667, 0.4797], ["C", 0.8333, 0.0, 0.4797], ["C", 0.6667, 0.1667, 0.4797], ["C", 0.8333, 0.5, 0.4797], ["C", 0.0, 0.8333, 0.4797], ["C", 0.0, 0.3333, 0.4797], ["Si", 0.1667, 0.6667, 0.4381], ["Si", 0.3333, 0.0, 0.4381], ["Si", 0.1667, 0.1667, 0.4381], ["Si", 0.3333, 0.5, 0.4381], ["Si", 0.5, 0.8333, 0.4381], ["Si", 0.5, 0.3333, 0.4381], ["Si", 0.6667, 0.6667, 0.4381], ["Si", 0.8333, 0.0, 0.4381], ["Si", 0.6667, 0.1667, 0.4381], ["Si", 0.8333, 0.5, 0.4381], ["Si", 0.0, 0.8333, 0.4381], ["Si", 0.0, 0.3333, 0.4381], ["C", 1.0, 0.5, 0.4243], ["C", 0.1667, 0.8333, 0.4243], ["C", 0.0, 0.0, 0.4243], ["C", 0.1667, 0.3333, 0.4243], ["C", 0.3333, 0.6667, 0.4243], ["C", 0.3333, 0.1667, 0.4243], ["C", 0.5, 0.5, 0.4243], ["C", 0.6667, 0.8333, 0.4243], ["C", 0.5, 1.0, 0.4243], ["C", 0.6667, 0.3333, 0.4243], ["C", 0.8333, 0.6667, 0.4243], ["C", 0.8333, 0.1667, 0.4243], ["Si", 1.0, 0.5, 0.3825], ["Si", 0.1667, 0.8333, 0.3825], ["Si", 0.0, 0.0, 0.3825], ["Si", 0.1667, 0.3333, 0.3825], ["Si", 0.3333, 0.6667, 0.3825], ["Si", 0.3333, 0.1667, 0.3825], ["Si", 0.5, 0.5, 0.3825], ["Si", 0.6667, 0.8333, 0.3825], ["Si", 0.5, 1.0, 0.3825], ["Si", 0.6667, 0.3333, 0.3825], ["Si", 0.8333, 0.6667, 0.3825], ["Si", 0.8333, 0.1667, 0.3825], ["C", 0.1667, 0.6667, 0.3686], ["C", 0.3333, 0.0, 0.3686], ["C", 0.1667, 0.1667, 0.3686], ["C", 0.3333, 0.5, 0.3686], ["C", 0.5, 0.8333, 0.3686], ["C", 0.5, 0.3333, 0.3686], ["C", 0.6667, 0.6667, 0.3686], ["C", 0.8333, 0.0, 0.3686], ["C", 0.6667, 0.1667, 0.3686], ["C", 0.8333, 0.5, 0.3686], ["C", 0.0, 0.8333, 0.3686], ["C", 0.0, 0.3333, 0.3686], ["H", 0.1667, 0.6667, 0.345], ["H", 0.3333, 0.0, 0.345], ["H", 0.1667, 0.1667, 0.345], ["H", 0.3333, 0.5, 0.345], ["H", 0.5, 0.8333, 0.345], ["H", 0.5, 0.3333, 0.345], ["H", 0.6667, 0.6667, 0.345], ["H", 0.8333, 0.0, 0.345], ["H", 0.6667, 0.1667, 0.345], ["H", 0.8333, 0.5, 0.345], ["H", 0.0, 0.8333, 0.345], ["H", 0.0, 0.3333, 0.345], ["Si", 0.0031, 0.5066, 0.9984], ["Si", 0.1653, 0.8399, 0.0025], ["Si", 0.0, 0.0001, 0.0011], ["Si", 0.1577, 0.3298, 0.999], ["Si", 0.3354, 0.6714, 0.9992], ["Si", 0.3319, 0.1685, 0.002], ["Si", 0.5003, 0.4976, 0.9995], ["Si", 0.6689, 0.8273, 0.0004], ["Si", 0.4964, 0.0032, 0.0007], ["Si", 0.6754, 0.3345, 0.9996], ["Si", 0.8368, 0.6662, 0.0005], ["Si", 0.8238, 0.1535, 0.0017], ["C", 0.1691, 0.6719, 0.013], ["C", 0.332, 0.0028, 0.0153], ["C", 0.1655, 0.1688, 0.0143], ["C", 0.3307, 0.4995, 0.0121], ["C", 0.5022, 0.8356, 0.0131], ["C", 0.5028, 0.3323, 0.0129], ["C", 0.6659, 0.6616, 0.0143], ["C", 0.8336, 0.9946, 0.0149], ["C", 0.6645, 0.1649, 0.0148], ["C", 0.837, 0.501, 0.0142], ["C", 0.9991, 0.8349, 0.0152], ["C", 0.9933, 0.3315, 0.0127], ["Si", 0.1668, 0.6674, 0.0553], ["Si", 0.3333, 0.0006, 0.0564], ["Si", 0.1662, 0.1672, 0.0558], ["Si", 0.3328, 0.5, 0.0548], ["Si", 0.5005, 0.8336, 0.0552], ["Si", 0.501, 0.3333, 0.0553], ["Si", 0.6664, 0.6654, 0.0556], ["Si", 0.8336, 0.9986, 0.0561], ["Si", 0.6662, 0.1666, 0.0559], ["Si", 0.8341, 0.4998, 0.0554], ["Si", 0.9994, 0.8335, 0.0562], ["Si", 0.9983, 0.3332, 0.055], ["C", 0.1667, 0.5, 0.0693], ["C", 0.3333, 0.8333, 0.0693], ["C", 0.1667, 1.0, 0.0693], ["C", 0.3333, 0.3333, 0.0693], ["C", 0.5, 0.6667, 0.0693], ["C", 0.5, 0.1667, 0.0693], ["C", 0.6667, 0.5, 0.0693], ["C", 0.8333, 0.8333, 0.0693], ["C", 0.6667, 1.0, 0.0693], ["C", 0.8333, 0.3333, 0.0693], ["C", 0.0, 0.6667, 0.0693], ["C", 0.0, 0.1667, 0.0693], ["Si", 0.1667, 0.5, 0.1111], ["Si", 0.3333, 0.8333, 0.1111], ["Si", 0.1667, 1.0, 0.1111], ["Si", 0.3333, 0.3333, 0.1111], ["Si", 0.5, 0.6667, 0.1111], ["Si", 0.5, 0.1667, 0.1111], ["Si", 0.6667, 0.5, 0.1111], ["Si", 0.8333, 0.8333, 0.1111], ["Si", 0.6667, 1.0, 0.1111], ["Si", 0.8333, 0.3333, 0.1111], ["Si", 0.0, 0.6667, 0.1111], ["Si", 0.0, 0.1667, 0.1111], ["C", 0.1667, 0.6667, 0.125], ["C", 0.3333, 0.0, 0.125], ["C", 0.1667, 0.1667, 0.125], ["C", 0.3333, 0.5, 0.125], ["C", 0.5, 0.8333, 0.125], ["C", 0.5, 0.3333, 0.125], ["C", 0.6667, 0.6667, 0.125], ["C", 0.8333, 0.0, 0.125], ["C", 0.6667, 0.1667, 0.125], ["C", 0.8333, 0.5, 0.125], ["C", 0.0, 0.8333, 0.125], ["C", 0.0, 0.3333, 0.125], ["Si", 0.1667, 0.6667, 0.1667], ["Si", 0.3333, 0.0, 0.1667], ["Si", 0.1667, 0.1667, 0.1667], ["Si", 0.3333, 0.5, 0.1667], ["Si", 0.5, 0.8333, 0.1667], ["Si", 0.5, 0.3333, 0.1667], ["Si", 0.6667, 0.6667, 0.1667], ["Si", 0.8333, 0.0, 0.1667], ["Si", 0.6667, 0.1667, 0.1667], ["Si", 0.8333, 0.5, 0.1667], ["Si", 0.0, 0.8333, 0.1667], ["Si", 0.0, 0.3333, 0.1667], ["C", 1.0, 0.5, 0.1805], ["C", 0.1667, 0.8333, 0.1805], ["C", 0.0, 0.0, 0.1805], ["C", 0.1667, 0.3333, 0.1805], ["C", 0.3333, 0.6667, 0.1805], ["C", 0.3333, 0.1667, 0.1805], ["C", 0.5, 0.5, 0.1805], ["C", 0.6667, 0.8333, 0.1805], ["C", 0.5, 1.0, 0.1805], ["C", 0.6667, 0.3333, 0.1805], ["C", 0.8333, 0.6667, 0.1805], ["C", 0.8333, 0.1667, 0.1805], ["Si", 1.0, 0.5, 0.2223], ["Si", 0.1667, 0.8333, 0.2223], ["Si", 0.0, 0.0, 0.2223], ["Si", 0.1667, 0.3333, 0.2223], ["Si", 0.3333, 0.6667, 0.2223], ["Si", 0.3333, 0.1667, 0.2223], ["Si", 0.5, 0.5, 0.2223], ["Si", 0.6667, 0.8333, 0.2223], ["Si", 0.5, 1.0, 0.2223], ["Si", 0.6667, 0.3333, 0.2223], ["Si", 0.8333, 0.6667, 0.2223], ["Si", 0.8333, 0.1667, 0.2223], ["C", 0.1667, 0.6667, 0.2362], ["C", 0.3333, 0.0, 0.2362], ["C", 0.1667, 0.1667, 0.2362], ["C", 0.3333, 0.5, 0.2362], ["C", 0.5, 0.8333, 0.2362], ["C", 0.5, 0.3333, 0.2362], ["C", 0.6667, 0.6667, 0.2362], ["C", 0.8333, 0.0, 0.2362], ["C", 0.6667, 0.1667, 0.2362], ["C", 0.8333, 0.5, 0.2362], ["C", 0.0, 0.8333, 0.2362], ["C", 0.0, 0.3333, 0.2362], ["H", 0.1667, 0.6667, 0.2598], ["H", 0.3333, 0.0, 0.2598], ["H", 0.1667, 0.1667, 0.2598], ["H", 0.3333, 0.5, 0.2598], ["H", 0.5, 0.8333, 0.2598], ["H", 0.5, 0.3333, 0.2598], ["H", 0.6667, 0.6667, 0.2598], ["H", 0.8333, 0.0, 0.2598], ["H", 0.6667, 0.1667, 0.2598], ["H", 0.8333, 0.5, 0.2598], ["H", 0.0, 0.8333, 0.2598], ["H", 0.0, 0.3333, 0.2598], ["Sm", 0.6224, 0.8673, 0.8128], ["O", 0.1791, 0.1825, 0.7333], ["O", 0.0181, 0.8782, 0.8539], ["Sm", 0.2593, 0.0547, 0.8595], ["Sm", 0.3191, 0.8228, 0.6732], ["Sm", 0.5098, 0.1767, 0.6656], ["Sm", 0.3175, 0.4905, 0.936], ["O", 0.1699, 0.8375, 0.6397], ["O", 0.6735, 0.149, 0.9142], ["O", 0.3195, 0.0351, 0.6943], ["O", 0.8613, 0.8242, 0.9002], ["O", 0.3537, 0.5067, 0.7629], ["O", 0.4082, 0.8005, 0.7814], ["O", 0.1906, 0.0158, 0.9155], ["O", 0.8333, 0.1641, 0.6438], ["O", 0.5838, 0.4147, 0.7484], ["Sm", 0.9072, 0.3682, 0.6738], ["Sm", 0.9126, 0.0413, 0.8755], ["O", 0.0223, 0.5216, 0.9622], ["O", 0.3377, 0.6805, 0.9623], ["O", 0.7269, 0.4988, 0.8049], ["Sm", 0.5864, 0.9236, 0.9364], ["O", 0.8542, 0.6709, 0.9656], ["Sm", 0.6144, 0.4037, 0.8566], ["O", 0.6964, 0.3321, 0.9639], ["Si", 0.0427, 0.1387, 0.8147], ["Sm", 0.3315, 0.5117, 0.6728], ["O", 0.7004, 0.9827, 0.7295], ["Sm", 0.169, 0.1605, 0.6755], ["O", 0.0097, 0.5253, 0.6401], ["Sm", 0.8226, 0.4911, 0.7477], ["O", 0.0584, 0.4947, 0.8308], ["O", 0.6588, 0.9072, 0.8642], ["O", 0.0856, 0.2836, 0.7952], ["Sm", 0.2534, 0.5687, 0.8016], ["O", 0.6415, 0.7114, 0.6988], ["Sm", 0.2079, 0.7516, 0.745], ["O", 0.7009, 0.7513, 0.7838], ["O", 0.2068, 0.5618, 0.9009], ["Sm", 0.3954, 0.1962, 0.7319], ["O", 0.8333, 0.2619, 0.7518], ["O", 0.8142, 0.6242, 0.8575], ["Si", 0.9293, 0.7523, 0.8785], ["O", 0.0177, 0.6844, 0.895], ["Sm", 0.1217, 0.354, 0.7438], ["Sm", 0.4229, 0.0359, 0.7952], ["Sm", 0.6471, 0.5286, 0.6762], ["O", 0.5469, 0.1067, 0.7501], ["O", 0.1186, 0.733, 0.7015], ["Sm", 0.5167, 0.2239, 0.9301], ["O", 0.9939, 0.9931, 0.6423], ["O", 0.4801, 0.0092, 0.965], ["O", 0.4919, 0.9925, 0.6409], ["O", 0.0996, 0.353, 0.6951], ["Sm", 0.6979, 0.6462, 0.9325], ["O", 0.9606, 0.2516, 0.895], ["O", 0.6722, 0.8124, 0.9649], ["O", 0.5138, 0.6797, 0.9122], ["O", 0.6572, 0.8282, 0.6404], ["Sm", 0.985, 0.4629, 0.8747], ["O", 0.0776, 0.5282, 0.7651], ["Sm", 0.8841, 0.7352, 0.8088], ["O", 0.7646, 0.3153, 0.8527], ["Sm", 0.4146, 0.7142, 0.8742], ["Sm", 0.5123, 0.4589, 0.7908], ["O", 0.6867, 0.3581, 0.6412], ["O", 0.1673, 0.873, 0.9657], ["O", 0.8769, 0.0901, 0.8263], ["Sm", 0.5941, 0.0826, 0.866], ["Si", 0.6913, 0.1307, 0.7335], ["O", 0.4543, 0.6248, 0.829], ["O", 0.3285, 0.6663, 0.6404], ["O", 0.2471, 0.9759, 0.7591], ["Sm", 0.7762, 0.9589, 0.6763], ["Sm", 0.0299, 0.952, 0.7472], ["O", 0.8293, 0.5134, 0.6993], ["O", 0.0215, 0.0074, 0.9642], ["O", 0.4925, 0.5066, 0.6398], ["O", 0.0249, 0.0013, 0.7961], ["O", 0.4665, 0.189, 0.8806], ["Sm", 0.1938, 0.7399, 0.9293], ["O", 0.138, 0.3228, 0.963], ["O", 0.8134, 0.6594, 0.6399], ["O", 0.7981, 0.1136, 0.9665], ["Sm", 0.8599, 0.2918, 0.8071], ["O", 0.4284, 0.242, 0.818], ["O", 0.6893, 0.1888, 0.6999], ["Sm", 0.8918, 0.2999, 0.9396], ["O", 0.3246, 0.1626, 0.6394], ["O", 0.3123, 0.1558, 0.9644], ["Si", 0.1645, 0.0145, 0.9501], ["O", 0.9671, 0.9517, 0.6988], ["O", 0.6172, 0.4419, 0.9063], ["Sm", 0.5434, 0.7317, 0.7399], ["O", 0.1777, 0.3321, 0.6412], ["O", 0.6408, 0.0906, 0.8117], ["O", 0.4011, 0.8782, 0.9036], ["O", 0.3666, 0.9317, 0.8411], ["O", 0.497, 0.4883, 0.9632], ["O", 0.4179, 0.3417, 0.6903], ["Sm", 0.9917, 0.7849, 0.6708], ["O", 0.3563, 0.6952, 0.7105], ["O", 0.9684, 0.7212, 0.7635], ["O", 0.1295, 0.1684, 0.8458]]}, "definitions": "The barrier for holes is the channel's valence edge less the insulator's, and that for electrons is the insulator's conduction edge less the channel's. By our own rule, the glass's valence edge passes over one filled level for every 20 anions, which in oxides usually puts it 0.2 to 0.7 eV under the highest, and with nitrogen can put it further. Its conduction edge passes over up to as many empty levels that are spread over fewer than ten atoms.", "notes_on_the_results": {"known_limit": "Against 12 measured cases on GaN and SiC, ten of this method's conduction edges were within about 0.8 eV, as often high as low. MgO's was about 3 eV too low, and that of an oxide of Al and Ti 1.5 eV too high. So a change in the barrier for electrons between insulators was no better than predicting none. Where our DFT code holds a lanthanide's 4f shell in the core, it uses pslibrary's PAW files with an added f projector. That projector was set by agreement with VASP, so a repeat in VASP isn't wholly independent. "}, "run_times": ["r²SCAN and HSE06 on the channel's crystal in our DFT code (8 atoms): 8 s on 16 vCPUs (Intel Xeon).", "melt, quench and vibrations of the glass with PET-MAD, 6 runs (97 atoms): 747 to 2,359 s each on 4 vCPUs (AMD EPYC, Intel Xeon).", "r²SCAN relaxation of the glass in our DFT code, 6 runs (97 atoms): 131 to 551 s each on 16 vCPUs (AMD EPYC, Intel Xeon).", "levels of the glass in our DFT code, once with HSE06 and twice with dielectric-dependent PBE0, 6 runs (97 atoms): 190 to 382 s each on 16 vCPUs (AMD EPYC).", "melt and quench of the insulator on the channel with PET-MAD, 10 runs (272 atoms): 1,001 to 2,821 s each on 16 vCPUs (AMD EPYC).", "r²SCAN relaxation of the stack in our DFT code, 10 runs (368 atoms): 219 to 696 s each on 16 vCPUs (AMD EPYC, Intel Xeon)."]}